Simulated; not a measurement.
{"formula": "BiCuS", "space_group": "P1", "property": "Seebeck coefficient against doping and temperature", "of": {"carriers": "holes"}, "method": {"name": "Boltzmann equation at a constant relaxation time, on r²SCAN's bands with spin–orbit coupling", "program": "The DFT code and BoltzTraP2 26.3.1", "known_error": "In our tests on six undoped semimetals at 300 K, it had the wrong sign in four, and missed the measured coefficients by 9 to 177 μV/K. In later tests with the DFT code on ScAs and WSi₂, whose bands overlap by over 1 eV, it had the right signs, and missed their small coefficients by up to 7 μV/K. Our only test on a doped crystal whose bands overlap by over 0.1 eV in r²SCAN was Cu₃SbSe₄, which is really a semiconductor, and there it missed measured coefficients by up to 340 μV/K."}, "notes": ["BoltzTraP2 interpolated the bands from 664 k-points that symmetry leaves distinct, and misses further points near the edges by about 10 meV.", "Each mass is that of one parabolic band with as many holes and the same conductivity or Seebeck coefficient. Those are of the holes alone, and count the undoped crystal's own among them.", "The values without an axis are for grains of all orientations side by side. In so low a symmetry the axes are the conductivity's principal ones, which are found anew at each doping and temperature.", "While one sign of carrier conducts, the coefficient depends on how the relaxation time changes with energy, and not on its length. The second set of values has scattering in proportion to the density of states, which in doped crystals missed measurements by more, nearly always falling short, and sometimes had the wrong sign. Among undoped semimetals it had the measured sign in CoSi, NbP, NbAs, TaAs and ScAs, but on r²SCAN's bands not in Fe₂VAl.", "Doping only moves the Fermi level in the static crystal's bands, which is crude at 10²¹ per cm³. Phonon drag and polarons are left out, and whether the crystal can be so doped or so heated isn't calculated.", "The remaining notes are on the crystal's structure and ground state.", "r²SCAN puts Cu's and Ag's filled d levels too high, so such a compound's gap is typically 0.6 to 1.1 eV too narrow, and can close."], "caution": "Some of these results are doubtful; see the notes after them.", "values": {"net_doping_per_cm3": [1e+18, 1e+19, 1e+20, 1e+21], "seebeck_coefficient_microvolt_per_K": {"300 K": [4, 4, 7, 14], "600 K": [2, 2, 6, 27], "900 K": [-2, -1, 3, 34]}, "seebeck_coefficient_with_scattering_by_density_of_states_microvolt_per_K": {"300 K": [-7, -7, -7, -10], "600 K": [-20, -20, -19, -12], "900 K": [-27, -27, -26, -14]}, "seebeck_coefficient_by_axis_microvolt_per_K": {"best conducting": {"300 K": [-26, -25, -24, 45], "600 K": [-55, -55, -54, 84], "900 K": [-78, -78, -78, 107]}, "second": {"300 K": [38, 38, 41, -13], "600 K": [85, 85, 87, -38], "900 K": [113, 113, 114, -69]}, "third": {"300 K": [37, 37, 34, -13], "600 K": [40, 40, 38, 0], "900 K": [42, 42, 42, 26]}}, "conductivity_over_relaxation_time_1e18_per_ohm_m_s": {"300 K": [38, 38, 39, 47], "600 K": [41, 41, 41, 47], "900 K": [46, 46, 46, 50]}, "conductivity_over_relaxation_time_by_axis_1e18_per_ohm_m_s": {"best conducting": {"300 K": [60, 60, 58, 64], "600 K": [65, 65, 62, 66], "900 K": [72, 71, 69, 70]}, "second": {"300 K": [29, 29, 31, 43], "600 K": [32, 32, 35, 43], "900 K": [38, 38, 40, 47]}, "third": {"300 K": [25, 25, 27, 33], "600 K": [27, 27, 28, 33], "900 K": [27, 27, 28, 33]}}, "undoped_seebeck_coefficient_microvolt_per_K": {"300 K": 4, "600 K": 2, "900 K": -2}, "undoped_seebeck_coefficient_with_scattering_by_density_of_states_microvolt_per_K": {"300 K": -7, "600 K": -20, "900 K": -27}, "undoped_seebeck_coefficient_by_axis_microvolt_per_K": {"best conducting": {"300 K": -26, "600 K": -55, "900 K": -78}, "second": {"300 K": 38, "600 K": 85, "900 K": 113}, "third": {"300 K": 37, "600 K": 40, "900 K": 42}}, "undoped_conductivity_over_relaxation_time_1e18_per_ohm_m_s": {"300 K": 38, "600 K": 41, "900 K": 46}, "undoped_conductivity_over_relaxation_time_by_axis_1e18_per_ohm_m_s": {"best conducting": {"300 K": 60, "600 K": 65, "900 K": 72}, "second": {"300 K": 29, "600 K": 32, "900 K": 38}, "third": {"300 K": 25, "600 K": 27, "900 K": 27}}, "undoped_carriers_of_each_sign_per_cm3": {"300 K": 3.9e+20, "600 K": 4.6e+20, "900 K": 5.7e+20}, "fermi_level_below_the_valence_band_top_eV": {"300 K": [0.21, 0.21, 0.22, 0.33], "600 K": [0.2, 0.2, 0.21, 0.32], "900 K": [0.19, 0.19, 0.21, 0.31]}, "conductivity_mass_in_electron_masses": {"300 K": [0.76, 0.76, 0.77, 0.92], "600 K": [0.82, 0.82, 0.84, 0.98], "900 K": [0.92, 0.92, 0.93, 1.0]}, "seebeck_mass_in_electron_masses": {"300 K": [1.3, 1.3, 1.3, 1.4], "600 K": [1.3, 1.3, 1.4, 1.5], "900 K": [1.4, 1.4, 1.4, 1.6]}, "highest_power_factor_over_relaxation_time_1e10_W_per_m_K2_s": {"300 K": 0.9, "600 K": 3.6, "900 K": 5.7}, "doping_at_that_power_factor_per_cm3": {"300 K": 1e+21, "600 K": 1e+21, "900 K": 1e+21}, "seebeck_coefficient_at_that_power_factor_microvolt_per_K": {"300 K": 14, "600 K": 27, "900 K": 34}, "overlap_of_these_bands_eV": 0.49}, "structure": {"cell": {"a": 4.073, "b": 5.818, "c": 6.306, "alpha": 82.97, "beta": 90.94, "gamma": 75.44}, "sites": [["Bi", "1a", 0, 0, 0], ["Bi", "1a", 0.4643, 0.0739, 0.6378], ["Cu", "1a", 0.3415, 0.5034, 0.2399], ["Cu", "1a", 0.8415, 0.5571, 0.7439], ["S", "1a", 0.3313, 0.5657, 0.5884], ["S", "1a", 0.86, 0.4411, 0.1035]], "relaxed_in": "r²SCAN", "starting_structure": "a calculated one from the Alexandria database"}, "ground_state": {"method": "r²SCAN", "program": "dft", "energy_above_hull_meV_per_atom": 75, "magnetic_order": "none"}, "notes_on_the_results": {"notes": ["The undoped crystal's own electrons and holes change the coefficient by 10 μV/K or more up to 10²¹ per cm³ at 300 K, up to 10²¹ at 600 K and up to 10²¹ at 900 K, and the second set's often at heavier doping and lower temperature too. Those values, of which some even have their sign reversed, hang on the overlap, and on giving electrons and holes the same relaxation time. r²SCAN can close a real gap. HSE06 gives these bands no gap.", "The bands have an overlap of 0.49 eV, against an overlap of 0.07 eV without spin–orbit coupling. A narrow gap or an overlap can change much with the method, and these results with it.", "Within 0.3 eV of their top, the valence bands have maxima at a point near k = (−0.02, 0.29, 0.02) (2 valleys, in one spin–orbit branch), at a point near k = (0.02, 0.24, 0.02) (2 valleys, in one spin–orbit branch, 0.10 eV lower), at a point near k = (−0.03, 0.18, 0.4) (2 valleys, in one spin–orbit branch, 0.20 eV lower) and at a point near k = (−0.01, 0.47, 0.4) (2 valleys, in one spin–orbit branch, 0.20 eV lower). Here k is in the reciprocal axes of the conventional cell. Valleys with a barrier of under 15 meV between them count as one. Where the coupling parts the spins, a valley that is named for a point may lie beside it.", "If the real crystal has a gap, even HSE06 may leave it too narrow or closed, since the structure was relaxed without one, which can move the bonds that set it.", "The undoped values hang on the overlap, and the coefficient above all on the assumption that electrons and holes have the same relaxation time. At 300 and 600 K the two sets disagree even in its sign, so the bands alone don't settle it.", "The highest power factor is sought among the dopings of 10¹⁷ to 10²¹ per cm³ that give the coefficient the carriers' own sign, and leave the Fermi level within 0.5 eV of the overlap. At 300, 600 and 900 K it is still rising at one of those limits. At 300, 600 and 900 K its coefficient is under 100 μV/K in size, so the carriers' own conduction of heat would leave a poor thermoelectric.", "The remaining notes are on the crystal's structure and ground state.", "Spin–orbit coupling takes the ground state's density of states at the Fermi level from 0.09 to 0.19 per eV per atom."]}, "run_times": {"this_property": ["r²SCAN+SOC single point with band energies, 3 runs (6 atoms, 360 k-points): from 40 s (bands at 136 k-points) to 55 s (bands at 264 k-points) on 16 vCPUs (AMD EPYC), summing to 2.5 min.", "BoltzTraP2, band interpolation and Boltzmann transport (6 atoms, 16 bands, 664 irreducible k-points): 15 s on 4 vCPUs (AMD EPYC).", "BoltzTraP2, band interpolation and search for valleys (6 atoms, 16 bands, 664 irreducible k-points): 9 s on 4 vCPUs (AMD EPYC).", "Together these used 41 vCPU-minutes."]}}